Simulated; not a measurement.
{"formula": "ScWN3", "space_group": "P2_1/m", "property": "elastic stiffness", "method": {"name": "r²SCAN, from the stresses under strains of about 1% with the atoms relaxed, at 0 K", "program": "dft", "known_error": "In our tests of r²SCAN on semiconductors and insulators without moments, the bulk modulus was typically 6% from the measured one (167 crystals), and the shear modulus 4%, mostly too high (57)."}, "notes": ["The constants are the independent ones, in Voigt's notation, with x along a and y in the plane of a and b.", "The first three moduli are a polycrystal's, as Hill's means of Reuss's and Voigt's bounds, and they give the sound speeds and the Debye temperature. The hydrostatic bulk modulus is a single crystal's, in the limit of zero pressure. The minimum conductivity is Cahill's estimate of what vibrations alone would carry in the same solid fully disordered, at high temperature, and isn't the crystal's.", "An elastically stable crystal can still have unstable vibrations.", "The values leave out spin–orbit coupling.", "The remaining notes are on the crystal's structure and ground state.", "The gap in r²SCAN is typically 20 to 30% too narrow, by our tests."], "caution": "Some of these results are doubtful; see the notes after them.", "structure": {"cell": {"a": 5.458, "b": 3.319, "c": 7.559, "beta": 99.1}, "sites": [["Sc", "2e", 0.2328, 0.25, 0.4198], ["W", "2e", 0.3237, 0.25, 0.8229], ["N", "2e", 0.0397, 0.25, 0.6559], ["N", "2e", 0.5338, 0.25, 0.654], ["N", "2e", 0.6948, 0.25, 0.0559]], "relaxed_in": "r²SCAN", "starting_structure": "a calculated one from the Alexandria database"}, "values": {"bulk_modulus_GPa": 101, "shear_modulus_GPa": 55.8, "young_modulus_GPa": 141, "poisson_ratio": 0.27, "elastically_stable": true, "elastic_constants_GPa": {"C11": 276, "C12": 71.9, "C13": 29.7, "C22": 257, "C23": 64.8, "C33": 167, "C44": 58.0, "C55": 29.0, "C66": 66.4, "C15": 11.9, "C25": 36.1, "C35": 24.8, "C46": 27.5}, "density_g_per_cm3": 6.65, "hydrostatic_bulk_modulus_GPa": 86.9, "bulk_modulus_bounds_GPa": [86.9, 115], "shear_modulus_bounds_GPa": [45.5, 66.2], "universal_anisotropy_index": 2.6, "bulk_over_shear_modulus": 1.8, "young_moduli_along_x_y_z_GPa": [255, 194, 140], "linear_compressibilities_along_x_y_z_per_TPa": [2.63, 3.09, 5.78], "longitudinal_sound_speed_km_per_s": 5.13, "transverse_sound_speed_km_per_s": 2.9, "mean_sound_speed_km_per_s": 3.22, "debye_temperature_K": 403, "minimum_lattice_thermal_conductivity_W_per_m_K": 1.1}, "ground_state": {"method": "r²SCAN", "program": "dft", "energy_above_hull_meV_per_atom": 28, "magnetic_order": "none"}, "notes_on_the_results": {"notes": ["The crystal is so anisotropic that its polycrystal's shear modulus, and what follows from that, is only a rough guide."]}, "run_times": {"this_property": ["r²SCAN relaxation in a fixed cell for the elastic constants, 9 runs (10 atoms, 144 k-points): from 8 s (2 steps) to 17 s (6 steps) on 16 vCPUs (AMD EPYC), summing to 1.8 min."]}}